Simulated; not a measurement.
{"formula": "Ba2TmNbO6", "space_group": "Fm-3m", "property": "point defect", "of": {"defect": "Tm on Ba's site"}, "method": {"name": "r²SCAN supercell at one k-point, searched from several starting structures in PBEsol, corrected for its size, and set against HSE06's band edges, with the 4f electrons of Tm held in the core, as many as Tm³⁺ has", "program": "VASP 6.6.1, with our DFT code for the band edges and the permittivity, and pydefect 0.10.1 for the correction", "known_error": "This sort of defect wasn't checked systematically, but donors' levels deeper than 0.1 eV were 0.4 eV from measured ones on average, and anion vacancies' 0.6 eV; any level at which the 4f shell of Tm gains or loses an electron is missing, and so is any charge that needs one; formation energies were 0.5 eV off for Schottky and Frenkel pairs, nearly all in halides, and a like calculation of neutral oxygen vacancies was 0.8 eV off."}, "notes": ["Charges from +1 to −1 were calculated, in a supercell of 60 atoms whose images lie 10.3 Å apart. There, at one mean-value k-point, away from Γ, VASP relaxed ten defect structures with PBEsol, and then, with r²SCAN, the best at each charge that the defect held. A relaxation stops, often at its first step in the second functional, once it is predicted to gain under 4 meV more in the first or 8 meV in the second, and that gain is counted. One that runs out of steps may have up to 50 meV left. The size correction (after Kumagai and Oba) uses a static permittivity of 45.", "Aligned by the mean electrostatic potential, HSE06's valence-band top lies 0.72 eV below r²SCAN's, and its conduction-band bottom 0.32 eV above r²SCAN's, whose gap is 3.46 eV with the supercell's settings. The 4f electrons of Tm are held in the core, so any band edge, level or trapping that they would bring is left out. Unless it is said below, a deep level stays put while those edges move, so its depth changes by that edge's shift.", "Only the nearest neighbours are listed, so longer bonds may be left out. In such a compound of Nb, HSE06's gap may be too wide as well as too narrow, and the levels' depths err with it. The edges' error also passes into the formation energies of charged states, and of those with a shallow or localised carrier.", "The remaining notes are on the crystal's structure and ground state.", "Tm is calculated as trivalent, with its 4f electrons held in the core, so their moment and levels are left out. Its PAW file is pslibrary's, regenerated with an added f projector that was set by agreement with VASP.", "Tm's empty 4f level may really lie below the conduction band, and narrow the gap.", "The gap in r²SCAN is usually too narrow, unless a real 4f level lies inside it."], "caution": "Some of these results are doubtful; see the notes after them.", "values": {"host_band_gap_eV": 4.5, "stable_charges": [1, 0], "further_charges_may_be_stable": true, "transition_levels": [{"charges": "+1/0", "above_valence_band_eV": 3.91, "below_conduction_band_eV": 0.59, "kind": "electron localised at the defect"}], "formation_energy_with_fermi_level_at_valence_band_top_eV": {"+1": -1.88, "0": 2.03}, "formation_energy_with_fermi_level_in_mid_gap_eV": 0.37, "growth_for_these_energies": {"favours_the_defect": "most", "chemical_potentials_from_elements_at_0_K_eV": {"Tm": -3.6, "Ba": -2.38}, "in_equilibrium_with": ["solid Tm₂O₃ from the Materials Project", "solid Ba₂Nb₅O₉ from the Materials Project", "solid Tm₁₁Nb₃O₂₄ (structure by analogy)"]}, "opposite_growth": {"chemical_potentials_from_elements_at_0_K_eV": {"Tm": -9.04, "Ba": -4.42}, "in_equilibrium_with": ["O₂ gas at 1000 K and 1 bar", "solid Ba₆Nb₂O₁₁ (structure by analogy)"], "adds_to_formation_energy_eV": 3.4}, "unpaired_electrons_outside_4f_shells": {"+1": 0, "0": 1}, "capture_of_a_carrier": {"charge_before": 0, "captures": "hole", "zero_phonon_line_eV": 3.91, "relaxation_energy_eV": 0.89, "mean_phonon_energy_meV": 76, "huang_rhys_factor": null, "classical_barrier_to_nonradiative_capture_eV": 2.56, "emission_peak_if_radiative_eV": 3.02, "emission_width_at_300_K_eV": 0.65}}, "structure": {"cell": {"a": 8.396}, "sites": [["Ba", "8c", 0.25, 0.25, 0.25], ["Tm", "4a", 0, 0, 0], ["Nb", "4b", 0.5, 0.5, 0.5], ["O", "24e", 0.2622, 0, 0]], "relaxed_in": "r²SCAN", "starting_structure": "a calculated one from the Materials Project"}, "ground_state": {"method": "r²SCAN", "program": "our DFT code", "energy_above_hull_meV_per_atom": 0, "magnetic_order_without_4f_moments": "none"}, "notes_on_the_results": {"notes": ["At the level (+1/0) the electron is localised on a single Nb (one with 6 O neighbours). Its energy is taken from the orbital that it fills, in the distorted cell with that orbital empty, since r²SCAN would spread it out, and moves with the conduction-band bottom from r²SCAN to HSE06. It isn't known whether the defect can turn negative, since no starting structure put a second electron into the first one's distortion.", "At a charge of +1, it has 6 O at 2.20 to 2.39 Å, where Ba had 12 O at 2.97 Å (of which 6 O are now 3.51 to 3.69 Å away), and lies 0.8 Å off the site. At a charge of 0 the defect has the localised electron. 74% of its orbital is on one Nb. The Nb's 6 bonds to O, of 1.94 to 2.12 Å, change by between −0.04 and +0.11 Å. Farther out, one Tm at 3.12 Å moves most, by 0.90 Å.", "At a charge of 0 the defect can capture a hole from the valence-band top, which frees 3.91 eV. The atoms then move, by 14.3 amu^½ Å in mass-weighted distance, and give 0.89 eV to phonons, so the emission peaks at 3.02 eV. Of that relaxation, 0.36 eV is the correction for the cell's size, mostly for the ions' polarisation beyond it. The motion and its forces are only those within the cell. By the forces that set off that motion, the phonons' mean energy is 76 meV, and so the Huang–Rhys factor is 12. That makes the band 0.61 eV wide at half its height in the cold, and 0.65 eV at 300 K. The two states' parabolas cross 2.6 eV up, which is the classical barrier to capture without light. Any error in HSE06's gap passes into these energies. Stiff modes rule the phonons' mean energy, and far softer ones the atoms' motion, so that Huang–Rhys factor can't be trusted. This isn't the light of a transition within Tm's own d or f shells, which wasn't calculated. The hole is taken from its band's edge, though by this method it first traps itself in this crystal, by 0.44 eV, which would lower the zero-phonon line by as much. In our tests in GaN, this method's emission peaks were 0.15 to 0.9 eV too low.", "At a charge of −1 the extra electrons spread widely from each of the search's usual starting structures that settled in PBEsol, whose conduction band lies too low. So three distorted starting structures were relaxed again at a k-point where that band lies 0.10 eV higher. None gave a settled structure with those electrons localised in the gap. A DX centre isn't ruled out.", "By this method an electron also traps itself in the perfect crystal, by 0.18 eV, so no more than the rest of its depth binds it to the defect.", "O₂ is taken as no richer than at 1000 K and 1 bar, and all else is at 0 K. With the Fermi level less than 1.88 eV above the valence-band top its energy is below zero, so it would form until it had pushed the Fermi level back.", "Another form of this crystal is 1 meV per atom lower, so this one may be unstable to a distortion that this supercell can't hold."]}, "run_times": {"this_property": ["Our DFT code, r²SCAN single point (10 atoms, 4×4×4 k-mesh): 6 s on 4 vCPUs (AMD EPYC).", "Our DFT code, HSE06 single point (10 atoms, 4×4×4 k-mesh): 11 s on 16 vCPUs (AMD EPYC).", "Our DFT code, r²SCAN single point with band energies (10 atoms, 5×5×5 k-mesh, bands at 4 k-points): 5 s on 4 vCPUs (AMD EPYC).", "Our DFT code, r²SCAN DFPT Γ-point phonons, permittivity and Born charges with their ground state (10 atoms, 4×4×4 k-mesh, 4×4×4 k-mesh for the field's response in a reduced basis, 8×8×8 k-mesh for the sum of the electric susceptibility): 3.4 min on 4 vCPUs (AMD EPYC).", "pydefect, finite-size charge corrections, 12 runs: 2 to 3 s each on 4 vCPUs (AMD EPYC), summing to 33 s.", "Its runs, timed or not, include those on the perfect crystal, and any on an element, but not those behind its hull of competing phases."]}}